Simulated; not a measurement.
{"material": "amorphous SiO₂/largely crystalline HfO₂ with an oxide layer of 50% Bi and 50% Zr", "family": "dipole layers between amorphous silica and largely crystalline hafnia", "design": {"dopant": "Bi", "codopant": "Zr", "share": 50}, "added_cations_1e14_per_cm2": {"Bi": 3.63, "Zr": 3.63}, "method": "Learned potentials made this structure. NEP89 quenched the two films, and PET-MAD relaxed them, and then, with every mass set to 25 u, melted the middle of the stack at 5000 K, held it at 3200 K for 4.5 ps, cooled it to 1400 K in 9 ps and then to 100 K, and relaxed it. r²SCAN in our DFT code at 500 eV (PAW, Γ point, dipole correction) then relaxed it for up to 12 steps, towards 0.12 eV/Å. Atoms tagged 0 stayed where the potentials put them, and those tagged 2 moved as one body. The undoped stacks' and crystalline oxides' values were calculated beforehand in our DFT code, with the same PAW files. A threshold shift is the vacuum step of a blank, which is the same stack with a layer of HfO₂, less this stack's.", "check_against_measurements": {"summary": "This method missed its check against measured shifts twice. At first, against the stack with no layer, only three of La, Al, Y, Mg and Sc had the right sign, where four were asked. The blank was brought in after that, and Ti, Ta, Sr and three lanthanides were tried, the last with Y standing in for them in the melt. Differences between layers were then 0.32 V off (root mean square), where 0.25 was allowed and predicting no change gives 0.44. Against the blank, ten of the 11 shifts were too negative, and two of the three measured as positive weren't reproduced. The most negative shift was about twice the largest reported for it, and for the four new elements with negative measured shifts, differences were no better than predicting none. So the check supports a large change's direction, and not its size. Most measured doses are unknown, and two values are inferred from abstracts. The other elements, and the gap, thickness and energy, are unchecked.", "properties": {"threshold shift": {"bar": "missed, with differences between layers 0.32 V off, where 0.25 was allowed and predicting no change gives 0.44, and two of three measured positive shifts not reproduced", "least_change_taken_as_resolved": "0.75 V"}}}, "limits": "There is no silicon channel, gate metal or fixed charge, and the layer was put at the interface by hand. The potentials have no explicit long-range electrostatics. PET-MAD's energies favour large dipoles more than r²SCAN's do, so it probably exaggerates differences between layers. The slab's free faces can set its gap. The melt's height is fixed by an assumed volume for each oxide, which the added thickness mostly repeats.", "zero_of_the_shifts": "The blank only adds HfO₂ to HfO₂, which should shift nothing, yet its vacuum step lies 0.26 ± 0.05 V from that of the stack with no layer, for an unknown cause. So the zero of these shifts is unsure by about that much, and those from the blank were mostly more negative than the measured ones.", "cells": 127, "threshold_shift_V": {"mean": -0.333, "standard_error": 0.068}, "added_thickness_angstrom": {"mean": 2.877, "standard_error": 0.022}, "slab_gap_r2SCAN_plus_HSE06_opening_eV": {"mean": 4.44, "standard_error": 0.065}, "energy_per_cation_from_crystalline_oxide_eV": {"mean": -0.021, "standard_error": 0.031}, "single_cells_shifts_V": [0.79, -0.72, 0.41, -1.44, -1.05, 0.1, 0.31, -0.08, -0.34, -0.26, -1.42, -0.36, -0.24, 0.76, -1.98, -0.18, -1.38, -0.48, 0.83, -1.58, -0.15, -0.63, 1.14, -0.45, 0.3, -0.03, -0.39, -1.29, -2.38, 0.09, -0.55, -0.19, 0.22, -0.36, -0.03, -0.14, 0.71, 0.19, -1.02, -0.08, 1.16, -1.01, -0.88, -0.07, 1.12, 0.6, -0.36, 0.58, 0.13, 0.19, -0.37, -0.36, 0.02, 0.53, -0.45, -1.95, -0.88, -0.15, -0.14, 0.03, -1.37, -1.13, -1.18, -0.94, 0.2, 0.68, 0.08, -0.66, 0.08, -0.27, 0.04, 0.27, -0.49, -0.79, -0.27, -0.58, -1.16, -1.4, -1.07, -1.67, -1.08, 1.04, -0.71, -1.5, -0.25, 0.01, 0.45, -1.63, 0.55, -0.48, -0.83, -0.4, 1.18, 0.39, -0.91, -0.48, -0.36, -1.05, -2.13, -0.98, -0.51, 1.33, -0.41, 0.73, -1.63, -0.22, -0.1, 0.34, -0.04, 0.73, -1.15, 0.26, 0.2, 0.7, -0.79, -0.89, -0.63, 0.15, -0.9, 0.25, -1.48, -0.26, -0.71, -0.53, 0.42, -0.56, -0.17], "report": "Means over 127 cells, each ± its standard error. Learned potentials melted, quenched and relaxed them, and r²SCAN relaxed their middles further.\nLeft out: 1 because the gap was under 0.2 eV.\nThreshold shift from the blank: −0.33 ± 0.07 V. Single cells scatter by 0.76 V, with quartiles of −0.88, −0.27 and +0.19 V.\nThat is a dipole of −0.12 ± 0.02 D for each added cation, counted positive where the hafnia's side is positive.\nFrom the stack with no layer, the shift would be −0.07 ± 0.07 V. The check against measurements didn't settle which zero is better.\nFormal ionic charges on the same atoms, with no electronic screening, would give −3.72 ± 0.42 V from the blank.\nIn 4 of the cells, HSE06 at fixed atoms moves the shift by −0.02 ± 0.03 V. That isn't included.\nNo measured shift was compared for Bi.\nNo measured shift was compared for Zr.\nBi: effective coordination number 3.7, with Bi–O bonds of 2.19 Å. Of its oxygens, 34% also bind Si and 54% Hf. Its depths have a standard deviation of 1.9 Å.\nZr: effective coordination number 5.2, with Zr–O bonds of 2.07 Å. Of its oxygens, 31% also bind Si and 59% Hf. Its depths have a standard deviation of 1.8 Å.\nAgainst the stack with no layer, Si–O–Si bridges change by −1.4 ± 0.2 a cell, and oxygens on just one Si by +2.9 ± 0.3. Against the blank, whose HfO₂ itself opens about two bridges, they change by +0.7 ± 0.2 and −1.3 ± 0.3.\nThickness added to the stack with no layer: +2.88 ± 0.02 Å. The melt was held 2.88 Å taller, by an assumed 39.7 Å³ for each added cation with its oxygen, so this thickness mostly repeats an input.\nGap of the whole slab: 4.44 ± 0.07 eV, against 5.09 in the blank. It is r²SCAN's mean of 3.53 eV, plus the 0.91 eV that HSE06 adds in 4 of the cells.\nIn r²SCAN the highest filled state lies 90% on O, with 30% in the two unmelted outer layers. In r²SCAN the lowest empty state lies 43% on O, 40% on Bi, 9% on Hf, 6% on Zr, with 9% in the two unmelted outer layers. A state's shares are as our DFT code divides it among the atoms, and another division would give other shares.\nEnergy to take in a cation from Bi₂O₃ (space group 14, relaxed in r²SCAN in VASP) and ZrO₂ (space group 14, relaxed in r²SCAN in VASP): −0.02 ± 0.03 eV. It includes what the fast quench leaves in the glass.\nr²SCAN's root mean square force on the melted atoms was 0.17 eV/Å before it relaxed them. The largest force left in a cell has a median of 0.10 eV/Å, and is at most 1.30.", "run_times": ["melt and quench of 2 cells with the learned potential PET-MAD, 64 runs (166 atoms): 2,964 to 5,564 s each on 4 vCPUs (AMD EPYC).", "r²SCAN relaxation in our DFT code, 128 runs (166 atoms): 110 to 725 s each on 16 vCPUs (AMD EPYC, Intel Xeon).", "HSE06 single point in our DFT code, 4 runs (166 atoms): 494 to 808 s each on 16 vCPUs (AMD EPYC, Intel Xeon)."]}